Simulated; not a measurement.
{"formula": "Mn3Te2Se4", "space_group": "P3m1", "property": "relaxed structure and formation energy", "method": {"name": "r²SCAN+rVV10", "program": "dft", "known_error": "On layered crystals in our tests, it missed measured formation enthalpies by 0.08 eV per atom and volumes by 1.9% on average. Its competing phases and elements may have used any of our builds. Put on one zero, their energies agreed within 0.13 meV per atom in nine of ten, but about one magnetic run in fifty ended in another state."}, "notes": ["A learned potential took the relaxation's first steps, and DFT finished it. No distortion of lower symmetry was looked for, except any that an order of spins or orbitals brings, so the crystal may be unstable against one.", "The values with spin–orbit coupling rest on a further run, with no atom moved and the spins started along c. All the others leave it out.", "The hull is built from a list of measured and predicted phases of these elements, in the same method. Most of those were relaxed by a learned potential and then loosely by DFT, which in a few left the potential's cell as it was.", "In our tests the cohesive energies of 22 transition metals missed by 0.4 eV per atom on average, and a compound carries its elements' errors in proportion.", "The states at the Fermi level are averaged over about 0.1 eV.", "A label such as Mn1 counts that element's sites, in the structure's order.", "Our list of phases has no other structure of this formula, so none was compared.", "Without a U, r²SCAN+rVV10 can turn an insulating sulfide or selenide with moments into a metal, as r²SCAN did GaV₄S₈ in our tests, though most such metals had no gap in HSE06 either.", "r²SCAN+rVV10 can give a metal moments that are too large, or that the real one lacks, and can choose the wrong order.", "r²SCAN's large moments on Mn made several metals' volumes over 5% too large in our tests."], "caution": "Some of these results are doubtful; see the notes after them.", "structure": {"cell": {"a": 3.674, "c": 17.384}, "sites": [["Mn", "1a", 0, 0, 0], ["Mn", "1a", 0, 0, 0.3121], ["Mn", "1a", 0, 0, 0.6579], ["Te", "1b", "1/3", "2/3", 0.5626], ["Te", "1b", "1/3", "2/3", 0.9049], ["Se", "1b", "1/3", "2/3", 0.2346], ["Se", "1c", "2/3", "1/3", 0.0752], ["Se", "1c", "2/3", "1/3", 0.3899], ["Se", "1c", "2/3", "1/3", 0.7336]], "relaxed_in": "r²SCAN+rVV10", "before_relaxation": {"source": "a calculated one, made by putting other elements into a structure from the Materials Project or the Crystallography Open Database and relaxing it with the learned potential PET-OMat", "space_group": "P3m1", "cell": {"a": 3.593, "c": 20.493}, "sites": [["Mn", "1a", 0, 0, 0], ["Mn", "1a", 0, 0, 0.2987], ["Mn", "1a", 0, 0, 0.645], ["Te", "1b", "1/3", "2/3", 0.5628], ["Te", "1b", "1/3", "2/3", 0.9178], ["Se", "1b", "1/3", "2/3", 0.2315], ["Se", "1c", "2/3", "1/3", 0.0653], ["Se", "1c", "2/3", "1/3", 0.366], ["Se", "1c", "2/3", "1/3", 0.7105]]}}, "values": {"formation_energy_eV_per_atom": -0.584, "energy_above_hull_meV_per_atom": 58, "cohesive_energy_eV_per_atom": 3.49, "band_gap_eV": 0.0, "states_at_fermi_level_per_eV_per_atom": 0.36, "unenhanced_sommerfeld_coefficient_mJ_per_K2_per_mol_of_atoms": 0.84, "density_g_per_cm3": 6.01, "volume_Å3_per_atom": 22.59, "magnetic_order": "ferromagnetic", "kind_of_order_is_decided_in_this_method": true, "net_moment_μB_per_formula_unit": 9.27, "formation_energy_with_spin_orbit_eV_per_atom": -0.585, "band_gap_with_spin_orbit_eV": 0.0, "states_at_fermi_level_with_spin_orbit_per_eV_per_atom": 0.34, "dimensions_of_bonding": 2, "is_polar": true, "nearest_neighbours_Å": {"Mn–Se": 2.49, "Mn–Te": 2.69}, "neighbours": {"Mn1 and Mn3": "3 Se at 2.49 to 2.50 Å and 3 Te at 2.69 Å [MnSe₃Te₃ octahedron, angles 86 to 95°]", "Mn2": "6 Se (3 at 2.51 and 3 at 2.52 Å) [MnSe₆ octahedron, angles 86 to 94°]", "Te1 and Te2": "3 Mn at 2.69 Å", "Se1, Se2, Se3 and Se4": "3 Mn at 2.49 to 2.52 Å"}, "shortest_distances_of_other_pairs_Å": {"Mn–Mn": 3.67}, "lowest_mixture_of_other_formulas": [{"formula": "MnSe", "space_group": "P6_3/mmc", "share_of_atoms": 0.444, "formation_energy_eV_per_atom": -0.93, "structure_is_from": "the Materials Project"}, {"formula": "MnSe2", "space_group": "P-3m1", "share_of_atoms": 0.333, "formation_energy_eV_per_atom": -0.685, "structure_is_by_analogy": true}, {"formula": "Te", "share_of_atoms": 0.222}], "energy_above_that_mixture_meV_per_atom": 58}, "notes_on_the_results": {"notes": ["The crystal's relaxation moved far from the starting structure.", "Through their 3 Te and 3 Se, Mn1 and Mn3 each share edges with 6 Mn. Through its 6 Se, Mn2 shares edges with 6 Mn.", "The strongest bonds, judged by their lengths, form layers, and the shortest contact between those is Se–Se at 3.49 Å.", "The formation energy is relative to antiferromagnetic δ-Mn (lower in r²SCAN+rVV10 than its usual form), trigonal Te and trigonal Se.", "The MnSe₂ in the mixture lies 50 meV per atom below a measured form, which is in space group Pa-3 (COD 1010097)."]}, "run_times": {"relaxation_and_ground_state": ["r²SCAN+rVV10 single point, 26 runs (spin-polarised): from 7 s (9 atoms, 242 k-points, light settings) to 83 s (36 atoms, 72 k-points, light settings) on 16 vCPUs, summing to 11 min.", "r²SCAN+rVV10 single point (9 atoms, 98 k-points, spin-polarised): 21 s on 4 vCPUs (Intel Xeon).", "r²SCAN+rVV10 relaxation (9 atoms, 225 k-points, spin-polarised, 9 steps): 1.8 min on 4 vCPUs (Intel Xeon 6975P-C).", "r²SCAN+rVV10 relaxation, 7 runs (spin-polarised): from 15 s (9 atoms, 225 k-points, 2 steps) to 90 s (9 atoms, 225 k-points, 11 steps) on 16 vCPUs, summing to 6.7 min.", "r²SCAN+rVV10 relaxation (9 atoms, 576 k-points, spin-polarised, 3 steps): 4 s on one H100 GPU.", "r²SCAN+rVV10 single point with band energies (9 atoms, 784 k-points, bands at 115 k-points, spin-polarised): 40 s on 16 vCPUs (AMD EPYC).", "r²SCAN+rVV10 single point with density of states (9 atoms, 144 k-points, 1,152-point k-mesh for the density of states, spin-polarised): 4 s on one H100 GPU.", "r²SCAN+rVV10+SOC single point with density of states (9 atoms, 144 k-points, 1,152-point k-mesh for the density of states): 61 s on 16 vCPUs (AMD EPYC).", "Together these used 5.3 vCPU-hours and 9 s of an H100."]}}